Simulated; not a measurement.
{"kind": "a ferroelectric domain wall's energy and its barrier to moving", "material": "Hf₀.₅Zr₀.₅O₂ (ordered, in planes that alternate along c)", "phase": "the polar orthorhombic phase (Pca2₁), with its long axis a, its polar and spacer layers of oxygen stacked along b, and its polar axis c. Its non-polar parent is taken as the cubic fluorite", "condition": "a bulk crystal strained across its polar axis, by +2% in both directions, with c relaxed, as in a film", "wall": "180° wall on (010), with the tetragonal pattern reversed and the polar layers in register, which is locally Pbca", "domains": "B is A under the operation (a,b,−c) about a cation's site of the cubic fluorite. The tetragonal pattern is the oxygen columns' alternating shift along a.", "route": "As the wall moves, each oxygen stays within its own tetrahedron of cations. A layer at the wall can shear into the monoclinic phase, which may be lower, and isn't counted as a form of this wall.", "method": "Plane-wave PAW DFT at 0 K, with no applied field and no zero-point energy, in our DFT code, whose builds are named with the runs below. The main method is r²SCAN+rVV10, on whose forces the structures were relaxed. The periodic cell has 132 sites and two walls, and is 57 Å long. Its first two vectors are the single domain's, and its third was free, under that domain's own stress, so that the energies are enthalpies. The two domains were joined at a plane and relaxed, from 1 start. The learned potential PET-MAD then relaxed 15 shaken or shifted copies of one wall, and found no other low form that passed our tests, which bar a sheared one. The step is a climbing elastic band of 9 images, on which one wall moves by 5.14 Å to its next like place, everywhere at once. PET-MAD relaxed 4 starting paths, and DFT 2 of them, with steps that the potential proposed. In r²SCAN and PBEsol that gave a higher route than r²SCAN+rVV10's, whose band was therefore relaxed again there, and is the one that counts. The barrier counts from the wall's own form, and a band can pass a monoclinic layer that lies lower than its images show. For those starts and steps, a rough term for long-range electric fields was added to the potential. All that was done again in r²SCAN and PBEsol, each from its own relaxed crystal. The values in LDA and HSE06 are single points on the main method's structures, stretched to each one's own lattice, which tend to agree better than separate relaxations would. Our DFT code's energies are on a 4×4×1 k-mesh through Γ, where the relaxations had it shifted, at a cutoff of 540 eV (510 in HSE06). Its search for lower electronic states was on for each of those points, which were closed shells, without spin. A real wall moves far more easily, by small nuclei and with the help of heat.", "numerical_checks": "In a few early wurtzites and PbTiO₃, VASP's wall energies and barriers on the same structures lay within 3% of these. In 19 walls a search three times as wide changed no energy by over 0.1%, and lowered no barrier by over 3.4 mJ/m² (7%). In short cells of 17 wurtzites and PbTiO₃ the RPA's wall energies lay 3 to 14% over r²SCAN's, and its barriers within 9%. In AgI, CuI and CuBr its energies were 25 to 290% higher, and its barriers up to 41%. In nine fluorites its energies lay within 3%, but for the Pbca wall's, which were about 10 mJ/m² (35 to 71%) lower, and its barriers were up to 54% higher. In longer cells GaN's values moved by under 1%, and the energy and barrier of PbTiO₃'s 90° wall by 1.5 and 11%.", "series": ["The 180° wall on (010), with the tetragonal pattern reversed and the polar layers in register, which is locally Pbca, moving so that each oxygen stays within its own tetrahedron of cations, in bulk Hf₀.₅Zr₀.₅O₂ (ordered, in planes that alternate along c) that is strained across its polar axis, changing the biaxial strain"], "lab_check": "No measured wall energy, barrier or binding energy was found for HfO₂ or ZrO₂, so these values are unchecked. Of the first twelve 180° walls calculated in Hf₀.₅Zr₀.₅O₂, the main method's lowest is the one that is locally Pbca, which is the one that has been imaged (PMC8814215). That is a weak test, since earlier calculations agree. A preprint's line scans find more La at two of HfO₂'s walls than in the domains (arXiv:2603.15041), and our mark, set beforehand, was that La paired with a vacancy binds by over 0.05 eV at more than half of the walls. It does so at four of the six that were calculated, one of them by only 0.07 eV, and the other two give no binding, since the vacancy hops. That too is weak, as it tests only a sign, and our rule for telling a hop was settled after those runs.", "wall_energy_mJ_per_m2": {"r²SCAN+rVV10": 17.3, "r²SCAN": 36.0, "PBEsol": 18.3, "LDA": 0.1, "HSE06": 43.2}, "barrier_to_one_step_mJ_per_m2": {"r²SCAN+rVV10": 572.9, "r²SCAN": 499.3, "PBEsol": 517.0, "LDA": 608.5, "HSE06": 477.7}, "agreement": "The methods agree on the sign of the wall's energy, and span 100% of the largest value. The methods agree on the sign of the barrier, and span 21% of the largest value.", "frame": "The wall lies in the xy plane, with the domain A above it and B below, and a step moves it upwards, so that B grows. From the non-polar parent, A's cations are shifted against its anions towards +x, and B's towards −x, and at a 90° wall both towards +z as well. A row is a line of atoms along x.", "in_r²SCAN+rVV10": {"single_domain": {"lattice_Å": {"a": 5.356, "b": 5.14, "c": 5.005}, "tensile_stress_GPa": {"a": 8.1, "b": 8.8, "c": 0.0}, "change_of_polarisation_as_the_wall_passes_by_Berry_phases_µC_per_cm2": 92.3}, "expansion_across_the_wall_pm": -4, "offset_of_A's_cation_lattice_from_B's_along_x_and_y_pm": [-9, 0], "rows_across_the_wall": {"columns": "element, height above the wall (Å), shift along x (Å) from the middle of its four cations in the cubic parent", "rows": ["O -7.7 0.538", "O -7.7 0.541", "O -5.1 -0.005", "O -5.1 -0.003", "O -2.6 0.579", "O -2.6 0.592", "O 0.0 0.014", "O 0.0 -0.014", "O 2.6 -0.591", "O 2.6 -0.579", "O 5.1 0.004", "O 5.1 0.004", "O 7.7 -0.541", "O 7.7 -0.538"]}, "bonds_and_charges": {"about": "An ion's neighbours are the counter-ions within 1.27 times the mean of its three shortest bonds.", "in_a_domain": {"O": {"least_and_most_Bader_charge": [-1.36, -1.34]}, "Hf": {"ions_by_number_of_neighbours": {"7": 2}, "shortest_mean_longest_bond_Å": [2.049, 2.164, 2.309], "least_and_most_Bader_charge": [2.73, 2.73]}, "Zr": {"ions_by_number_of_neighbours": {"7": 2}, "shortest_mean_longest_bond_Å": [2.048, 2.18, 2.318], "least_and_most_Bader_charge": [2.7, 2.7]}}, "within_2.9_Å_of_the_wall": {"O": {"least_and_most_Bader_charge": [-1.37, -1.34]}, "Hf": {"ions_by_number_of_neighbours": {"7": 2}, "shortest_mean_longest_bond_Å": [2.053, 2.161, 2.227], "least_and_most_Bader_charge": [2.74, 2.74]}, "Zr": {"ions_by_number_of_neighbours": {"7": 2}, "shortest_mean_longest_bond_Å": [2.051, 2.176, 2.241], "least_and_most_Bader_charge": [2.7, 2.7]}}, "the_same_at_the_top_of_the_step": {"O": {"least_and_most_Bader_charge": [-1.38, -1.32]}, "Hf": {"ions_by_number_of_neighbours": {"7": 2}, "shortest_mean_longest_bond_Å": [2.061, 2.174, 2.504], "least_and_most_Bader_charge": [2.73, 2.74]}, "Zr": {"ions_by_number_of_neighbours": {"6": 1, "7": 1}, "shortest_mean_longest_bond_Å": [2.035, 2.178, 2.529], "least_and_most_Bader_charge": [2.68, 2.68]}}}, "step": {"wall's_area_in_the_cell_Å2": 26.8, "images'_energies_meV": [0, 43, 480, 851, 959, 804, 958, 851, 490, 39, 0], "share_of_the_step's_dipole_by_formal_charges": [0.0, 0.02, 0.11, 0.3, 0.38, 0.5, 0.62, 0.69, 0.88, 0.97, 1.0], "furthest_move": "O, by 1.75 Å", "order": "The cell's 2 moving rows go together.", "field_that_would_tilt_every_image_below_the_start_to_first_order_MV_per_cm": 54.0}}, "in_r²SCAN": {"lattice_Å": {"a": 5.371, "b": 5.152, "c": 5.024}, "tensile_stress_GPa": {"a": 7.4, "b": 8.6, "c": 0.0}, "change_of_polarisation_as_the_wall_passes_by_Berry_phases_µC_per_cm2": 86.3}, "in_PBEsol": {"lattice_Å": {"a": 5.347, "b": 5.134, "c": 4.996}, "tensile_stress_GPa": {"a": 7.8, "b": 8.5, "c": 0.0}, "change_of_polarisation_as_the_wall_passes_by_Berry_phases_µC_per_cm2": 93.8}, "band_edges": {"about": "On the k-mesh, with the potentials lined up in the middles of the domains.", "r²SCAN+rVV10": {"gap_of_a_single_domain_eV": 4.489, "gap_of_the_cell_with_walls_eV": 4.402, "shifts_of_its_valence_and_conduction_edges_eV": [-0.01, -0.09]}, "HSE06": {"gap_of_a_single_domain_eV": 5.594, "gap_of_the_cell_with_walls_eV": 5.507, "shifts_of_its_valence_and_conduction_edges_eV": [-0.01, -0.09]}}, "structure_in_r²SCAN+rVV10": {"about": "The atoms within 5.5 Å of the plane where the domains were joined, in Å.", "cell": [[5.005, 0.0, 0.0], [0.0, 5.356, 0.0], [-0.001, 0.001, 56.462]], "atoms": ["O 1.288 1.464 -4.949", "O 3.805 1.209 -4.949", "O 1.290 4.145 -5.303", "O 3.807 3.885 -5.302", "Hf 0.051 2.850 -3.924", "Zr 2.554 -0.172 -3.919", "O 1.858 0.672 -2.171", "O 4.370 1.953 -2.201", "O 1.870 3.350 -2.942", "O 4.384 4.633 -2.917", "Hf 0.015 0.181 -1.186", "Zr 2.516 2.498 -1.191", "O 1.260 1.399 0.202", "O 3.778 1.283 0.206", "O 1.233 3.961 -0.210", "O 3.750 4.076 -0.206", "Hf -0.010 2.859 1.183", "Zr 2.495 -0.180 1.188", "O 0.627 1.955 2.913", "O 3.141 0.671 2.939", "O 0.641 4.631 2.197", "O 3.153 3.349 2.168", "Hf -0.045 0.171 3.921", "Zr 2.457 2.505 3.915", "O 1.205 1.206 5.299", "O 3.722 1.467 5.299", "O 1.206 3.887 4.945", "O 3.723 4.142 4.945"]}, "run_times": ["r²SCAN+rVV10 relaxation of the unit cell in our DFT code, with starts or steps proposed by the learned potential PET-MAD, and its Berry phases, 2 runs (12 atoms): 55 to 82 s each on 8 vCPUs (AMD EPYC).", "r²SCAN+rVV10 relaxations and elastic bands of a clean wall in our DFT code, with starts or steps proposed by the learned potential PET-MAD and a rough term for long-range fields (132 atoms): 11,994 s on 16 vCPUs (AMD EPYC).", "r²SCAN+rVV10 single points in our DFT code, with a search for lower electronic states (132 atoms): 948 s on 16 vCPUs (AMD EPYC).", "LDA relaxation of the unit cell in our DFT code, with starts or steps proposed by the learned potential PET-MAD, and its Berry phases, 2 runs (12 atoms): 55 to 66 s each on 8 vCPUs (AMD EPYC).", "LDA single points in our DFT code, with a search for lower electronic states (132 atoms): 217 s on 16 vCPUs (AMD EPYC).", "HSE06 relaxation of the unit cell in our DFT code, with starts or steps proposed by the learned potential PET-MAD, 2 runs (12 atoms): 60 to 121 s each on 8 vCPUs (AMD EPYC).", "HSE06 single points in our DFT code, with a search for lower electronic states (132 atoms): 143 s on one H200.", "r²SCAN relaxation of the unit cell in our DFT code, with starts or steps proposed by the learned potential PET-MAD, and its Berry phases, 2 runs (12 atoms): 61 to 93 s each on 8 vCPUs (AMD EPYC).", "r²SCAN relaxations and elastic bands of a clean wall in our DFT code, with starts or steps proposed by the learned potential PET-MAD and a rough term for long-range fields (132 atoms): 16,477 s on 16 vCPUs (AMD EPYC).", "r²SCAN elastic band of a clean wall in our DFT code, with starts or steps proposed by the learned potential PET-MAD and a rough term for long-range fields (132 atoms): 4,529 s on 16 vCPUs (Intel Xeon).", "r²SCAN single points in our DFT code, with a search for lower electronic states (132 atoms): 735 s on 16 vCPUs (AMD EPYC).", "PBEsol relaxation of the unit cell in our DFT code, with starts or steps proposed by the learned potential PET-MAD, and its Berry phases, 2 runs (12 atoms): 62 to 85 s each on 8 vCPUs (AMD EPYC, Intel Xeon).", "PBEsol relaxations and elastic bands of a clean wall in our DFT code, with starts or steps proposed by the learned potential PET-MAD and a rough term for long-range fields (132 atoms): 8,197 s on 16 vCPUs (AMD EPYC).", "PBEsol elastic band of a clean wall in our DFT code, with starts or steps proposed by the learned potential PET-MAD and a rough term for long-range fields (132 atoms): 3,502 s on 16 vCPUs (Intel Xeon).", "PBEsol single points in our DFT code, with a search for lower electronic states (132 atoms): 417 s on 16 vCPUs (AMD EPYC 9755)."]}